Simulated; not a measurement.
{"formula": "Ti4O3F9", "space_group": "C2", "property": "refractive index and optical absorption", "method": {"name": "r²SCAN+U by independent particles, moved to HSE06's gap, without excitons, local fields, phonons or spin–orbit coupling", "program": "dft", "known_error": "We have no test on magnets, and in our tests on 54 other crystals with direct gaps over 1.2 eV, it missed the refractive index measured below the gap by 3% on average."}, "notes": ["Those differ slightly, which adds to the error of any difference between the runs, and can by itself fail a check.", "HSE06 can hold up moments and open a false gap in a compound that is really a metal, as many with one d electron or a mixed valence are.", "The onsets share the error of HSE06's gap. In our tests on seven magnetic oxides of Ti or V, HSE06's gap was 0.9 to 2.2 eV wider than the measured one.", "Coordinates of k are in the reciprocal axes of the conventional cell.", "The remaining notes are on the crystal's structure and ground state.", "In our tests on five chlorides and bromides, the gap in r²SCAN with a U was up to 1.5 eV too narrow. We have tested no fluoride, whose gap may be several eV too narrow.", "r²SCAN+U can choose the wrong magnetic order, or give one to a crystal that really has none.", "A U can give moments to a compound with one d electron that really has none, as it does the metal SrVO₃, and VO₂, whose ions really pair."], "caution": "Some of these results are doubtful; see the notes after them.", "values": {"refractive_index_at_long_wavelengths": 2.16, "electronic_permittivity": 4.67, "refractive_index_at_589_nm": 1.35, "refractive_index_at_589_nm_by_polarisation": {"at 17° from c": 1.17, "along b": 1.73, "at 36° from a": 1.81}, "birefringence_at_long_wavelengths": 0.61, "birefringence_at_589_nm": 0.643, "abbe_number": null, "onset_of_direct_absorption_at_1_per_μm_eV": 1.29, "onset_above_band_gap_eV": 0.42, "onset_of_direct_absorption_at_10_per_μm_eV": 1.36, "direct_absorption_at_589_nm_per_μm": 18, "efficiency_of_an_ideal_solar_cell_0.5_μm_thick_by_direct_absorption_percent": 20.4}, "structure": {"cell": {"a": 9.182, "b": 5.339, "c": 9.423, "beta": 109.46}, "sites": [["Ti", "4c", 0.1097, 0, 0.8804], ["Ti", "4c", 0.1213, 0.4674, 0.3635], ["O", "2a", 0, 0.924, 0], ["O", "4c", 0.0361, 0.2154, 0.2555], ["F", "2b", 0, 0.4487, 0.5], ["F", "4c", 0.0364, 0.7085, 0.7472], ["F", "4c", 0.2868, 0.7823, 0.998], ["F", "4c", 0.2163, 0.794, 0.4926], ["F", "4c", 0.2519, 1.0655, 0.7492]], "relaxed_in": "r²SCAN+U (U = 1.4 eV on Ti)", "starting_structure": "a guess, made by putting other elements into another crystal's structure, and relaxing or resizing it with learned potentials"}, "ground_state": {"method": "r²SCAN+U", "program": "dft", "energy_above_hull_meV_per_atom": 16, "magnetic_order": "ferromagnetic", "kind_of_order_is_decided_in_this_method": false}, "notes_on_the_results": {"notes": ["Every transition is moved up by 0.60 eV, which makes the least direct gap 0.96 eV, as in HSE06. The band gap in HSE06 is 0.88 eV, and without phonons nothing is absorbed between the two.", "The transition across r²SCAN+U's least direct gap, at the zone-boundary point k = (1, 0, 0), is forbidden or nearly so: its Kane energy 2|p|²/m is under 0.01 eV. No transition at that point up to 3.0 eV higher has a mean Kane energy of 1 eV.", "Direct absorption that is under 1 per μm, but can still matter in a thick piece, begins at the least direct gap of 0.96 eV.", "The polarisations' onsets lie close together: their spread, from where one reaches 1 per μm to where all do, is 0.05 eV.", "Up to 8 eV, the mean ε₂, smoothed, has peaks of 8.0 at 1.4 eV, 3.3 at 5.7 eV and 2.6 at 7.1 eV.", "Light of 589 nm lies above the direct gap, so the index there is the real part of a complex one, which we haven't tested and which can change fast with the wavelength. The mean index doesn't rise from 656 nm to 486, where it is 1.56 and 1.42, so it has no Abbe number.", "Sunlight (AM1.5G) offers 52.1 mA/cm² above the band gap of 0.88 eV, of which a film 500 nm thick on a mirror, with no reflection at its front, absorbs 38.0 by direct transitions. With only the radiative loss of a perfect absorber with that gap, a film's efficiency would be 20.4%. That is as uncertain as the absorption near the edge.", "The shift exceeds the gap that it corrects, so the strength of the absorption near the edge is uncertain. Where that absorption is strong, the index is uncertain too, even at long wavelengths. In a magnet one shift for all transitions is crude, and those within an ion's own shell, which colour many such crystals, are missing.", "The remaining notes are on the crystal's structure and ground state.", "The crystal's relaxation moved far from the starting structure.", "The magnetic order is undecided, since the lowest states are too close to rank with confidence.", "The gap depends on the order: in r²SCAN+U and on the same k-points, another state, with opposed spins and no net moment, has a gap that is 0.33 eV wider."]}, "run_times": {"this_property": ["HSE06 single point (16 atoms, 32 k-points, spin-polarised): 30 s on 16 vCPUs (AMD EPYC).", "PBEsol+U single point (16 atoms, 15 k-points, spin-polarised): 12 s on 4 vCPUs (AMD EPYC).", "HSE06 single point (16 atoms, 32 k-points, spin-polarised): 1.7 min on 16 vCPUs (AMD EPYC).", "HSE06 single point with band energies (16 atoms, 32 k-points, bands at 5 k-points, spin-polarised): 74 s on 16 vCPUs (AMD EPYC).", "r²SCAN+U single point with independent-particle optics, 2 runs (16 atoms, 192 k-points, spin-polarised): 63 s (1 k-point for the optics, 39 empty bands) and 10 min (68 empty bands) on 16 vCPUs (AMD EPYC).", "Together these used 3.9 vCPU-hours."]}}